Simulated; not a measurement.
{"formula": "BaAu2Ga6", "space_group": "P4/mmm", "property": "Bader charges", "method": {"name": "r²SCAN, with Bader's analysis of the density", "program": "our DFT code", "known_error": "In our tests on over 100 crystals, our DFT code's and VASP's mean charges of an element differed by 0.01 e in the median, and by about 0.3 e at most, in perchlorates, where our DFT code's match a calculation with all the electrons."}, "notes": ["Sites are numbered by element in the order of the structure's list, and are given only where an element's atoms differ by 0.05 e or more.", "A Bader charge is not an oxidation state: in a salt it's usually smaller, and in an alloy it also counts how the atoms share the space.", "Our own script averages the atoms' charges, and gives any maximum of the density on a bond between two like atoms of a non-metal or metalloid to those atoms.", "Electrons between the atoms, as in an electride, count as an atom's unless the density has a maximum there.", "The values leave out spin–orbit coupling."], "values": {"mean_charges_e": {"Ba": 1.33, "Au": -0.88, "Ga": 0.07}, "charges_of_unlike_sites_e": {"Ga1": -0.22, "Ga2": 0.28, "Ga3": 0.09}, "mean_basin_volumes_Å3": {"Ba": 26.7, "Au": 26.3, "Ga": 18.0}}, "structure": {"cell": {"a": 4.822, "c": 8.044}, "sites": [["Ba", "1a", 0, 0, 0], ["Au", "2h", 0.5, 0.5, 0.1718], ["Ga", "1b", 0, 0, 0.5], ["Ga", "1d", 0.5, 0.5, 0.5], ["Ga", "4i", 0, 0.5, 0.3211]], "relaxed_in": "r²SCAN", "starting_structure": "a calculated one from the Alexandria database"}, "ground_state": {"method": "r²SCAN", "program": "our DFT code", "energy_above_hull_meV_per_atom": 117, "magnetic_order": "none"}, "run_times": {"this_property": ["Our DFT code, r²SCAN single point with Bader charges (9 atoms, 486 k-points): 44 s on 4 vCPUs (Intel Xeon)."]}}